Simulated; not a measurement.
{"formula": "MgVRuRh", "space_group": "F-43m", "property": "Bader charges", "method": {"name": "r²SCAN, with Bader's analysis of the density", "program": "our DFT code", "known_error": "In our tests on over 100 crystals, our DFT code's and VASP's mean charges of an element differed by 0.01 e in the median, and by about 0.3 e at most, in perchlorates, where our DFT code's match a calculation with all the electrons."}, "notes": ["A Bader charge is not an oxidation state: in a salt it's usually smaller, and in an alloy it also counts how the atoms share the space.", "Our own script averages the atoms' charges, and gives any maximum of the density on a bond between two like atoms of a non-metal or metalloid to those atoms.", "Electrons between the atoms, as in an electride, count as an atom's unless the density has a maximum there."], "values": {"mean_charges_e": {"Mg": 1.59, "V": 1.15, "Ru": -1.29, "Rh": -1.45}, "mean_basin_volumes_Å3": {"Mg": 4.7, "V": 9.8, "Ru": 20.3, "Rh": 20.3}}, "structure": {"cell": {"a": 6.04}, "sites": [["Mg", "4a", 0, 0, 0], ["V", "4b", 0.5, 0.5, 0.5], ["Ru", "4c", 0.25, 0.25, 0.25], ["Rh", "4d", 0.75, 0.75, 0.75]], "relaxed_in": "r²SCAN", "starting_structure": "a calculated one from the Alexandria database"}, "ground_state": {"method": "r²SCAN", "program": "our DFT code", "energy_above_hull_meV_per_atom": 55, "magnetic_order": "none"}, "run_times": {"this_property": ["Our DFT code, r²SCAN single point with Bader charges (4 atoms, 16×16×16 k-mesh): 15 s on 4 vCPUs (AMD EPYC)."]}}